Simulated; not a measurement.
{"formula": "Sc8As3Te4S", "space_group": "R-3m", "property": "Bader charges", "method": {"name": "r²SCAN, with Bader's analysis of the density", "program": "our DFT code", "known_error": "In our tests on over 100 crystals, our DFT code's and VASP's mean charges of an element differed by 0.01 e in the median, and by about 0.3 e at most, in perchlorates, where our DFT code's match a calculation with all the electrons."}, "notes": ["A Bader charge is not an oxidation state: in a salt it's usually smaller, and in an alloy it also counts how the atoms share the space.", "Our own script averages the atoms' charges, and gives any maximum of the density on a bond between two like atoms of a non-metal or metalloid to those atoms.", "Electrons between the atoms, as in an electride, count as an atom's unless the density has a maximum there.", "The values leave out spin–orbit coupling."], "values": {"mean_charges_e": {"Sc": 1.6, "As": -1.92, "Te": -1.33, "S": -1.7}, "mean_basin_volumes_Å3": {"Sc": 11.8, "As": 30.9, "Te": 36.7, "S": 27.1}}, "structure": {"cell": {"a": 7.907, "c": 19.982}, "sites": [["Sc", "6c", 0, 0, 0.2378], ["Sc", "18h", 0.1646, 0.8354, 0.5698], ["As", "9d", 0.5, 0, 0.5], ["Te", "3a", 0, 0, 0], ["Te", "9e", 0.5, 0, 0], ["S", "3b", 0, 0, 0.5]], "relaxed_in": "r²SCAN", "starting_structure": "a calculated one from the Alexandria database"}, "ground_state": {"method": "r²SCAN", "program": "our DFT code", "energy_above_hull_meV_per_atom": 45, "magnetic_order": "none"}, "run_times": {"this_property": ["Our DFT code, r²SCAN single point with Bader charges (16 atoms, 700 k-points): 51 s on 16 vCPUs (Intel Xeon)."]}}